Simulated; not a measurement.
{"formula": "Ce4RhBr5", "space_group": "C2/m", "property": "band gap", "method": {"name": "HSE06, without phonons or spin–orbit coupling", "program": "dft", "known_error": "In our tests HSE06 left no gap in two magnets that are measured to have one of about 1 eV or more."}, "notes": ["The calculation keeps the crystal's symmetry, so it could miss a gap that needs orbitals or charges to order, or atoms to pair.", "Spin–orbit coupling, which is left out, can open a gap in a partly filled 4d or 5d shell.", "An atomic sphere holds only a third to three quarters of a 4d or 5d ion's spin.", "The remaining notes are on the crystal's structure and ground state.", "r²SCAN+U can choose the wrong magnetic order, or give one to a crystal that really has none."], "caution": "Some of these results are doubtful; see the notes after them.", "values": {"band_gap_eV": 0.0, "sizes_of_the_largest_moments_within_atomic_spheres_μB": {"Ce": 1.24, "Rh": 0.17}}, "structure": {"cell": {"a": 18.615, "b": 3.999, "c": 8.788, "beta": 100.17}, "sites": [["Ce", "4i", 0.1696, 0, 0.0572], ["Ce", "4i", 0.4964, 0, 0.7806], ["Rh", "2a", 0, 0, 0], ["Br", "2c", 0, 0, 0.5], ["Br", "4i", 0.3326, 0, 0.6803], ["Br", "4i", 0.337, 0, 0.2143]], "relaxed_in": "r²SCAN+U (U = 1 eV on Ce)", "starting_structure": "a calculated one from the Alexandria database"}, "ground_state": {"method": "r²SCAN+U", "program": "dft", "energy_above_hull_meV_per_atom": 29, "band_gap_eV": 0.0, "magnetic_order": "ferrimagnetic"}, "notes_on_the_results": {"notes": ["Neither spin has a gap at the Fermi level in HSE06.", "HSE06's state is the lower of two that were found with the d or f orbitals filled differently, by 6 meV per atom.", "The remaining notes are on the crystal's structure and ground state.", "Relaxing the crystal in its magnetic order failed or led to another order, so its structure is not its own minimum.", "The crystal comes out as a metal with its U, which suits insulators: a U favours moments, and an order of charges or orbitals that would open a gap can be missed."]}, "run_times": {"this_property": ["HSE06 single point with band energies (10 atoms, 60 k-points, bands at 10 k-points, spin-polarised): 4.4 h on 16 vCPUs (Intel Xeon).", "HSE06 single point with band energies (10 atoms, 60 k-points, bands at 10 k-points, spin-polarised): 27 min on 32 vCPUs (Intel Xeon).", "PBEsol+U single point, with its SCF unconverged (10 atoms, 10 k-points, spin-polarised): 6.4 min on 4 vCPUs (Intel Xeon).", "PBEsol+U single point, 2 runs (10 atoms, 10 k-points, spin-polarised): 63 s to 7.8 min each on 4 vCPUs (Intel Xeon).", "PBEsol+U search for the lowest filling of the orbitals (10 atoms, 10 k-points, spin-polarised, light settings): 6.7 min on 4 vCPUs (Intel Xeon).", "Together these used 86 vCPU-hours."]}}